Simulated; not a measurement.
{"material": "amorphous Zr₀.₈Hf₀.₂O₁.₂₂N₀.₅₂ on Ge", "family": "amorphous insulators on silicon, germanium and other cubic channels", "design": {"channel": "Ge", "host": "Zr", "guest": "Hf", "share": 0.2, "nitrogen": 0.3}, "what": "band alignment of amorphous Zr₀.₈Hf₀.₂O₁.₂₂N₀.₅₂ and Ge(001), as the mean of 10 stacks", "method": "A stack is periodic, with two abrupt interfaces on Ge(001), and has no native oxide, interlayer, hydrogen or fixed charge. The insulator has just enough extra anions to take the electrons of the faces' cut bonds. The insulator was melted and quenched between the faces by the learned potential PET-MAD, with every mass set to 25 u, under restraints that keep the channel whole, its back bonds free of anions, the anions apart and the film unpolarised. Then r²SCAN relaxed it for up to about eight steps at one k-point, with the channel's inner planes held, and lined up the two sides by the potentials at their atoms. The insulator's edges are medians over 6 cells of the glass alone, which PET-MAD quenched and r²SCAN relaxed. They are from PBE0 with 1/ε∞ of exact exchange, in one snapshot of PET-MAD's zero-point and 300 K vibrations. The channel's edges are HSE06's at r²SCAN's lattice, with the valence edge raised as spin–orbit coupling raises r²SCAN's. The code is our DFT code, but for the channel's lattice and spin–orbit shift and the glass's ε∞, which are VASP's. The optical permittivity is from r²SCAN in VASP.", "check_against_measurements": {"summary": "This method failed its check, against internal photoemission from one group on 12 channels and photoemission from seven groups on silicon. Between channels, a change in the insulator's conduction edge over the channel's valence edge was 0.68 eV off (root mean square), where 0.5 was allowed and predicting no change gives 0.70. A change of insulator was 0.69 eV off for electrons, against 0.64, and 0.87 for holes, against 0.92. Without silica, both were about twice as far off as predicting no change. Against internal photoemission, the conduction edges of insulators other than silica lay 0.5 eV too low on silicon, on average, and 0.5 eV too high on germanium. Barriers for holes were 0.7 eV too high on average, and Al₂O₃'s and HfO₂'s on silicon 0.9 to 2.3 eV too high. Nine of the alloy channels weren't compared, SiGe among them. The channel's gap, which the barrier for electrons subtracts, is unchecked, as are the density, the permittivity and the bonds.", "properties": {}}, "caveats": ["The potential feels no long-range field, and it sets where the ions near the interface end up, and so the interface's dipole. Melting eight pairs again in r²SCAN moved their mean barriers by up to 0.7 eV, and the standard errors leave that out.", "A stack has a gap if r²SCAN gives it over 0.3 eV at its one k-point. The others are averaged in, and the mean is unsound if they are the majority.", "By our own rule, a cell is partly crystallised if its cations' strongest Bragg peak is over half a perfect crystal's. Glassy ones have 0.15 to 0.4 of it, and some lie between.", "The hybrid's gaps of these glasses can miss those of real films by about 2 eV either way. Silica's is 9.9 eV against a measured 8.9 (Afanas'ev and Stesmans, 2000)."], "percent_of_stacks_with_a_gap": 60.0, "channel_gap_ev": 0.618, "values": {"electron_barrier_ev": 1.471, "hole_barrier_ev": 1.901, "insulator_gap_ev": 3.989, "density_g_cm3": 6.119, "optical_permittivity": 5.375}, "standard_errors_of_sampling": {"electron_barrier_ev": 0.098, "hole_barrier_ev": 0.079, "insulator_gap_ev": 0.055, "density_g_cm3": 0.058, "optical_permittivity": 0.063}, "standard_deviation_between_stacks_ev": 0.235, "with_the_glass_edges_from": {"r2scan": {"electron_barrier_ev": 1.144, "hole_barrier_ev": 1.323}, "hse06": {"electron_barrier_ev": 1.448, "hole_barrier_ev": 1.831}, "dielectric_dependent_pbe0_at_rest": {"electron_barrier_ev": 1.603, "hole_barrier_ev": 1.912}}, "partly_crystallised_but_counted_with_the_rest": {"stacks": "1 of 10", "cells_of_the_glass": "1 of 6"}, "definitions": "The barrier for holes is the channel's valence edge less the insulator's, and that for electrons is the insulator's conduction edge less the channel's. By our own rule, the glass's valence edge passes over one filled level for every 20 anions, which in oxides usually puts it 0.2 to 0.7 eV under the highest, and with nitrogen can put it further. Its conduction edge passes over up to as many empty levels that are spread over fewer than ten atoms.", "run_times": ["r²SCAN and HSE06 on the channel's crystal in our DFT code (8 atoms): 44 s on 16 vCPUs (Intel Xeon).", "melt, quench and vibrations of the glass with PET-MAD, 6 runs (96 atoms): 1,234 to 2,062 s each on 4 vCPUs (AMD EPYC, Intel Xeon).", "r²SCAN relaxation of the glass in our DFT code, 6 runs (96 atoms): 210 to 703 s each on 16 vCPUs (AMD EPYC, Intel Xeon).", "levels of the glass in our DFT code, once with HSE06 and twice with dielectric-dependent PBE0, 6 runs (96 atoms): 245 to 537 s each on 16 vCPUs (AMD EPYC, Intel Xeon).", "melt and quench of the insulator on the channel with PET-MAD, 10 runs (228 atoms): 616 to 1,154 s each on 16 vCPUs (AMD EPYC, Intel Xeon).", "r²SCAN relaxation of the stack in our DFT code, 10 runs (228 atoms): 273 to 1,086 s each on 16 vCPUs (AMD EPYC, Intel Xeon)."]}